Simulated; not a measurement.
{"formula": "Sc3Pt4Al", "space_group": "P4/mmm", "property": "relaxed structure and formation energy", "method": {"name": "r²SCAN", "program": "our DFT code", "known_error": "On alloys and other crystals with few anions or none in our tests, it missed measured formation enthalpies by 0.05 eV per atom and volumes by 1.5% on average. Its competing phases and elements may have used any of our builds. Put on one zero, their energies agreed within 0.13 meV per atom in nine of ten, but about one magnetic run in fifty ended in another state."}, "notes": ["A learned potential took the relaxation's first steps, and DFT finished it. No distortion of lower symmetry was looked for, except any that an order of spins or orbitals brings, so the crystal may be unstable against one.", "The values with spin–orbit coupling rest on a further run, with no atom moved. All the others leave it out. In our tests on six compounds, our DFT code and VASP differed by 0.01 eV per atom on average in the coupling's effect on the formation energy.", "The hull is built from a list of measured and predicted phases of these elements, in the same method. Most of those were relaxed by a learned potential and then loosely by DFT, which in a few left the potential's cell as it was.", "In our tests the cohesive energies of 22 transition metals missed by 0.4 eV per atom on average, and a compound carries its elements' errors in proportion.", "The states at the Fermi level are averaged over about 0.1 eV.", "A label such as Sc1 counts that element's sites, in the structure's order.", "The formation energy is relative to hcp Sc (ferromagnetic in r²SCAN, unlike the real metal; the moments lower that metal by about 40 meV per Sc atom), fcc Pt and fcc Al.", "Our list of phases has no other structure of this formula, so none was compared."], "structure": {"cell": {"a": 3.209, "c": 13.107}, "sites": [["Sc", "1a", 0, 0, 0], ["Sc", "2g", 0, 0, 0.2602], ["Pt", "2h", 0.5, 0.5, 0.1325], ["Pt", "2h", 0.5, 0.5, 0.3904], ["Al", "1b", 0, 0, 0.5]], "relaxed_in": "r²SCAN", "before_relaxation": {"source": "a calculated one from the Alexandria database", "space_group": "P4/mmm", "cell": {"a": 3.247, "c": 13.018}, "sites": [["Sc", "1a", 0, 0, 0], ["Sc", "2g", 0, 0, 0.2615], ["Pt", "2h", 0.5, 0.5, 0.1332], ["Pt", "2h", 0.5, 0.5, 0.3898], ["Al", "1b", 0, 0, 0.5]]}}, "values": {"formation_energy_eV_per_atom": -1.231, "energy_above_hull_meV_per_atom": 60, "cohesive_energy_eV_per_atom": 6.03, "band_gap_eV": 0.0, "states_at_fermi_level_per_eV_per_atom": 0.45, "unenhanced_sommerfeld_coefficient_mJ_per_K2_per_mol_of_atoms": 1.05, "density_g_per_cm3": 11.59, "volume_Å3_per_atom": 16.88, "magnetic_order": "none", "formation_energy_with_spin_orbit_eV_per_atom": -1.204, "band_gap_with_spin_orbit_eV": 0.0, "states_at_fermi_level_with_spin_orbit_per_eV_per_atom": 0.44, "dimensions_of_bonding": 3, "is_polar": false, "nearest_neighbours_Å": {"Pt–Al": 2.69, "Sc–Pt": 2.82}, "neighbours": {"Sc1": "8 Pt at 2.86 Å and 6 Sc (4 at 3.21 and 2 at 3.41 Å)", "Sc2": "8 Pt (4 at 2.82 and 4 at 2.84 Å), 1 Al at 3.14 Å and 5 Sc (4 at 3.21 and 1 at 3.41 Å)", "Pt1": "8 Sc (4 at 2.82 and 4 at 2.86 Å) and 4 Pt at 3.21 Å", "Pt2": "4 Al at 2.69 Å, 4 Sc at 2.84 Å and 5 Pt (1 at 2.87 and 4 at 3.21 Å)", "Al": "8 Pt at 2.69 Å and 2 Sc at 3.14 Å"}, "shortest_distances_of_other_pairs_Å": {"Al–Al": 3.21}, "lowest_mixture_of_other_formulas": [{"formula": "ScPt", "space_group": "Cmcm", "share_of_atoms": 0.625, "formation_energy_eV_per_atom": -1.32, "structure_is_from": "OQMD"}, {"formula": "ScPt3Al2", "space_group": "P6_3/mmc", "share_of_atoms": 0.375, "formation_energy_eV_per_atom": -1.243, "structure_is_by_analogy": true}], "energy_above_that_mixture_meV_per_atom": 60}, "notes_on_the_results": {"notes": ["The ScPt in the mixture lies 15 meV per atom below a measured form, which is in space group Pm-3m (COD 1523662).", "The relaxed crystal is itself among the listed phases, one from Alexandria.", "No lower state came from starting with parallel or opposed spins."]}, "run_times": {"relaxation_and_ground_state": ["The learned potential PET-MAD, first guess at the structure, which DFT may not use (8 atoms): 11 s on 4 vCPUs (Intel Xeon).", "Our DFT code, r²SCAN single point, 10 runs: from 8 s (8 atoms, 256 k-points, light settings) to 25 s (16 atoms, 128 k-points, spin-polarised, light settings) on 4 vCPUs (AMD EPYC), summing to 2.7 min.", "Our DFT code, r²SCAN single point (16 atoms, 128 k-points, spin-polarised, light settings): 12 s on 16 vCPUs (AMD EPYC).", "Our DFT code, r²SCAN relaxation (8 atoms, 256 k-points, 4 steps): 17 s on 4 vCPUs (AMD EPYC).", "Our DFT code, r²SCAN relaxation (8 atoms, 676 k-points, 4 steps): 13 s on 16 vCPUs (AMD EPYC).", "Our DFT code, r²SCAN single point with band energies (8 atoms, 324 k-points, bands at 175 k-points): 20 s on 4 vCPUs (AMD EPYC).", "Our DFT code, r²SCAN single point with density of states (8 atoms, 243 k-points, 1,944-point k-mesh for the density of states): 11 s on 4 vCPUs (AMD EPYC).", "Our DFT code, r²SCAN+SOC single point with density of states (8 atoms, 243 k-points, 1,944-point k-mesh for the density of states): 22 s on 16 vCPUs (AMD EPYC).", "Together these used 27 vCPU-minutes."]}}